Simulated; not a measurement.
{"formula": "HfZr2Pd2", "space_group": "P4/mbm", "property": "orbital make-up of the electronic states", "method": {"name": "r²SCAN, with Löwdin's projections of the states", "program": "our DFT code", "known_error": "In our tests on 61 crystals, our DFT code and VASP agreed within 0.05 eV on a centre and 1 point on a share nine times in ten, but another choice of orbitals often changes a share by 10 to 60% of itself, and typically moves a centre by 0.1 eV, or by 0.3 for an early metal's d and 0.7 for a metal's p."}, "notes": ["Our DFT code projects the states on free atoms' orbitals, made orthogonal by Löwdin's method, and our own script averages over energy, so counts and shares are approximate.", "A shell's centre is the mean energy of the middle 80% of its filled states, over all its element's atoms, and its marks are the means around their 10% and 90% points. Its count includes its share of the bonds, so a formally empty shell has one too.", "Energies are from the Fermi level, and states are counted down to −12 eV, or −17 for Hf 5d and Zr 4d. A shell may have gaps between its marks, so its centre is a mean and needn't be a level. Weight in a distant band can pull a mark far out, and the centre too.", "Densities of states are of both spins, and are converged to about 5%, except beside narrow peaks and in dips. Those at the Fermi level are averaged over about 0.1 eV, so beside a steep edge they take in its tail.", "The rest of the states lies in shells that aren't named, such as most elements' outer s, or in no orbital, as between the atoms. Most metals' empty p shells aren't projected on, so their neighbours' counts and shares take in part of that weight.", "These states are calculated without spin–orbit coupling, which would split Hf 5d."], "values": {"filled_shells": {"Hf 5d": {"electrons_per_atom": 2.9, "centre_eV": -1.59, "lower_mark_eV": -4.3, "upper_mark_eV": -0.2}, "Zr 4d": {"electrons_per_atom": 3.0, "centre_eV": -2.13, "lower_mark_eV": -4.8, "upper_mark_eV": -0.3}, "Pd 4d": {"electrons_per_atom": 9.1, "centre_eV": -3.99, "lower_mark_eV": -5.0, "upper_mark_eV": -2.7}}, "states_at_the_fermi_level_per_eV_per_atom": 0.89, "mean_states_per_eV_per_atom_in_ranges_from_the_fermi_level": {"−1.5 to 0 eV": 0.8, "−0.3 to 0 eV": 0.84, "0 to 0.3 eV": 0.93, "0 to 1.5 eV": 1.07}, "shares_at_the_fermi_level_percent": {"Zr 4d": 45, "Hf 5d": 29, "Pd 4d": 8, "the rest": 18}, "states_at_the_fermi_level_per_eV_per_atom_of_its_element": {"Hf 5d": 1.31, "Zr 4d": 0.99, "Pd 4d": 0.18}}, "structure": {"cell": {"a": 7.652, "c": 3.35}, "sites": [["Hf", "2a", 0, 0, 0], ["Zr", "4h", 0.1718, 0.6718, 0.5], ["Pd", "4g", 0.3724, 0.8724, 0]], "relaxed_in": "r²SCAN", "starting_structure": "a calculated one from the Alexandria database"}, "ground_state": {"method": "r²SCAN", "program": "our DFT code", "energy_above_hull_meV_per_atom": 68, "magnetic_order": "none"}, "notes_on_the_results": {"notes": ["Within 1.5 eV of the Fermi level the density of states, per eV and atom and averaged over about 0.1 eV, is highest (1.31) at +0.75 eV. Within 1.5 eV of the Fermi level it is lowest (0.34) at −1.35 eV."]}, "run_times": {"this_property": ["Our DFT code, r²SCAN single point with density of states (10 atoms, 275 k-points, 1,620-point k-mesh for the density of states): 15 s on 16 vCPUs (AMD EPYC)."]}}